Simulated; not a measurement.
{"formula": "IrAuSn2", "space_group": "P-3m1", "property": "Bader charges", "method": {"name": "r²SCAN, with Bader's analysis of the density", "program": "our DFT code", "known_error": "In our tests on over 100 crystals, our DFT code's and VASP's mean charges of an element differed by 0.01 e in the median, and by about 0.3 e at most, in perchlorates, where our DFT code's match a calculation with all the electrons."}, "notes": ["A Bader charge is not an oxidation state: in a salt it's usually smaller, and in an alloy it also counts how the atoms share the space.", "Our own script averages the atoms' charges, and gives any maximum of the density on a bond between two like atoms of a non-metal or metalloid to those atoms.", "Electrons between the atoms, as in an electride, count as an atom's unless the density has a maximum there.", "The values leave out spin–orbit coupling."], "structure": {"cell": {"a": 4.194, "c": 5.506}, "sites": [["Ir", "1a", 0, 0, 0], ["Au", "1b", 0, 0, 0.5], ["Sn", "2d", "1/3", "2/3", 0.2186]], "relaxed_in": "r²SCAN", "starting_structure": "a calculated one from the Open Quantum Materials Database"}, "values": {"mean_charges_e": {"Ir": -1.01, "Au": -0.65, "Sn": 0.83}, "mean_basin_volumes_Å3": {"Ir": 21.9, "Au": 23.4, "Sn": 19.3}}, "ground_state": {"method": "r²SCAN", "program": "our DFT code", "energy_above_hull_meV_per_atom": 4, "magnetic_order": "none"}, "run_times": {"this_property": ["Our DFT code, r²SCAN single point with Bader charges (4 atoms, 2,916 k-points): 31 s on 4 vCPUs (AMD EPYC)."]}}